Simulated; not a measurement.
{"formula": "V4SnSiC2", "space_group": "P-6m2", "property": "magnetic ground state among collinear orders", "method": {"name": "r²SCAN", "program": "dft", "known_error": "On metals of V to Ni other than oxides and halides in our tests, it told rightly whether a magnet has a net moment or is an antiferromagnet in 82 of 96, made strong magnets' net moments 14% too large on average, and gave moments to 13 of 22 that have no magnetic order. Its competing phases and elements may have used any of our builds. Put on one zero, their energies agreed within 0.13 meV per atom in nine of ten, but about one magnetic run in fifty ended in another state."}, "notes": ["The moments are spins alone, and a site's is that within a sphere whose radius is about 0.4 of its atom's shortest bond.", "A label such as V2 counts that element's sites, in the structure's order.", "The values with spin–orbit coupling rest on a further run, with no atom moved and the spins started along c. All the others leave it out.", "The polarisation is averaged over about 0.1 eV.", "Moments that are too large can reverse the polarisation's sign, as they do in iron.", "r²SCAN puts grey tin, the reference for Sn, about 0.1 eV per atom too far below white tin, the metal (against the real difference in Mehl et al., arXiv:2010.07168). So a metal's formation energy can be about 0.1 eV too high for each Sn atom, as our fit to measured intermetallics also finds, with a wide scatter. That changes its energy above the hull only where elemental Sn is a competing phase.", "In our tests r²SCAN made most magnetic metals' net moments too large, a few by over half. A weak moment can be several times too large, and even a large one may not be real."], "caution": "Some of these results are doubtful; see the notes after them.", "values": {"magnetic_order": "ferromagnetic", "kind_of_order_is_decided_in_this_method": false, "net_moment_μB_per_formula_unit": 0.65, "magnetisation_T": 0.077, "site_moments_μB": {"V2": 0.28}, "spin_polarisation_at_fermi_level_percent": 28, "with_spin_orbit": {"sizes_of_spin_moments_μB": {"V": {"from": 0.02, "to": 0.28}}, "net_spin_moment_μB_per_formula_unit": 0.63}, "without_it_on_the_same_k_points": {"sizes_of_spin_moments_μB": {"V": {"from": 0.02, "to": 0.28}}, "net_spin_moment_μB_per_formula_unit": 0.63}, "list_of_orders": [{"order": "parallel spins", "energy_meV_per_magnetic_atom": 0}, {"order": "spins opposed in none of the V2–V2 pairs at 3.03 Å and all at 7.89 Å", "energy_meV_per_magnetic_atom": 1.7}, {"order": "spins opposed in 2/3 of the V2–V2 pairs at 3.03 Å and none at 7.89 Å", "energy_meV_per_magnetic_atom": 1.8}, {"order": "spins opposed in 2/3 of the V2–V2 pairs at 3.03 Å and all at 7.89 Å", "energy_meV_per_magnetic_atom": 2.3}]}, "structure": {"cell": {"a": 3.028, "c": 12.378}, "sites": [["V", "2g", 0, 0, 0.3528], ["V", "2h", "1/3", "2/3", 0.1816], ["Sn", "1a", 0, 0, 0], ["Si", "1d", "1/3", "2/3", 0.5], ["C", "2i", "2/3", "1/3", 0.2647]], "relaxed_in": "r²SCAN", "starting_structure": "a calculated one from the Open Quantum Materials Database"}, "ground_state": {"method": "r²SCAN", "program": "dft", "energy_above_hull_meV_per_atom": 117}, "notes_on_the_results": {"notes": ["By their coarse meshes of k-points, the list's energies can be several meV off.", "The magnetic order is undecided, since the lowest states are too close to rank with confidence. One of them has opposed spins and no net moment, and the values are for another. DFT often gives a metal weak moments that the real one lacks, so this one's may not be real.", "This is the lowest state found from nine collinear starts. The list's distances and energies, per magnetic atom, are from rougher runs with fewer k-points, on the structure relaxed from parallel spins. With the two compared states relaxed and with the full k-points, the best other state (spins opposed in 2/3 of the pairs at 3.03 Å and none at 7.89 Å) lies 1.6 meV per magnetic atom higher. The list leaves out the state without moments, which lies at +2.6. The atoms that count as magnetic here are half of the V."]}}